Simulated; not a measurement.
{"what": "Modifying a surface, as before an etch: added F, on bare Rh(100)", "coverage": "24 F atoms in the cell, which is 20.9 per nm², or 3/2 for each (1×1) cell of the unreconstructed face", "series": "The coverage changes, through 1, 4, 8, 12, 16, 24 and 32 in the cell.", "method": "Plane-wave PAW DFT in our DFT code, with a smooth cutoff centred on 570 eV, a Γ-centred 3×3 mesh, a dipole correction, and Gaussian smearing of 0.2 eV, extrapolated to zero. Slabs and gases were relaxed in r²SCAN+rVV10. RPBE and rev-vdW-DF2 are single points on the r²SCAN+rVV10 structures and lattice, and of those only rev-vdW-DF2 has dispersion. The cell keeps the untreated lattice, so a modified layer can be strained. Energies have no zero-point, thermal or spin–orbit terms, and none is a barrier. Each slab's energy had a search for lower electronic states, spin-polarised ones included. Each gas is the lowest of a few shapes, in each functional's own lowest spin, which needn't be the measured ground state.", "starting_surface": "Rh₈₀, over 114.8 Å². The slab was cut from the bulk crystal, with 5 atomic layers. The lowest 2 are held at the bulk's places.", "search": "Basin hopping with short anneals, on the learned potentials PET-MAD-XS and PET-MAD-S (1.6), which have no spin, tried 21,451 structures, with the added atoms on the surface, in its bonds and beneath it. From the lowest, 200 more were tried on another learned potential. The lowest structures on like materials and with other added elements were also tried here, first on a learned potential. The surface's own atoms could move, but none was added or lost. A structure didn't count if a molecule had come off, if two like added atoms had bonded, if one lay among the held atoms, or if it stood over 6 Å above the starting top. DFT calculated 20 of them and relaxed 2, with PET-MAD-S choosing the optimiser's steps. DFT ranked them without spin, apart from the few that had a search for lower states, and then tried 19 of the others again with spin. The lowest in this cell needn't be the real surface's form, nor one that it can reach.", "known_errors": "This kind's check against measurements passed for structures, and missed for energies and levels. In r²SCAN+rVV10, 25 bond lengths of adatoms on metals, Si and Ge were off by a mean 1.3% (0.03 Å), and the commonest site was right in all 30 layers, though for I on Ni(100) the lowest structure was a rebuilt one, and not the measured overlayer. It overbound H, O, Cl and I on metals by a mean 12% of the bond to the free atom (0.41 eV in 14 cases, against a mark of 8%), and by 28% in the four with a halogen. On those 14, rev-vdW-DF2 erred by 12% and RPBE by 5%. They take the lowest calculated coverage, which can be below the measured one. In r²SCAN+rVV10, eight changes of a work function, ionisation energy or electron affinity were off by a mean 38% (0.51 eV, against a mark of 25%), and 11 of 12 measured signs were right. The largest error was 87% (2.6 eV), for O on diamond, where the search found a rebuilt layer that the real surface needn't have. Against nine measured enthalpies of reactions among main-group gases, the bare electronic energies were off by a mean 2% (0.16 eV) in r²SCAN+rVV10, 8% in RPBE, 5% in rev-vdW-DF2 and 2% in HSE06. Against four of tungsten's fluorides, which also lack spin–orbit coupling, r²SCAN+rVV10 overbound by a mean 7% (0.9 eV). Removal energies haven't been checked against measurements, and aren't etch rates. They can jump by several eV between coverages, with how well the hole heals. Of about 1,600 whose remaining atoms another calculation also reached, a fifth were over 10% lower with the rest in its lowest known form. RPBE's removal energies can be far below the others'. In one test each on Si, TiN and HfO₂, relaxing the slabs in RPBE at its own volume raised them by 1, 5 and 19% (up to 0.65 eV), which closed under a fifth of that difference. A second search, twice as hard and from another seed, ended over 0.05 eV a cell above or below the first in 3 of 78 plain overlayers, and in 33 of 76 rebuilt layers. Those 33 differed by a median 3% of the mean reaction energy (0.04 eV), and four by over 10%. On the same structures and one k-point, VASP differed from our DFT code by a mean 0.7% in both 173 reaction energies (0.01 eV) and 100 removal energies (0.03 eV). Lower structures can still have been missed. A rebuilt layer's shift of levels depends on the structure that its search ended in, which all the methods share. In 76 such layers a second search moved it by a mean 22% (0.24 eV) in r²SCAN+rVV10, and by up to 2 eV, with a change of sign. It moved 78 plain overlayers' shifts by a mean 4%, and seven of those by 0.05 to 0.5 eV.", "doubts": ["Some of these results are doubtful; see the notes after them."], "lowest_structure_in_r²SCAN+rVV10": "Back bonds broken in the cell: 28. Added atoms that lie beneath a neighbour: 12. Atoms other than H, N, O, S and halogens that lie over 1.2 Å from the starting places that they best match: 4 Rh (up to 2.8 Å; 4 lifted by over 1.5 Å, and at most 2.6).", "reaction_energies_eV (negative is downhill)": [{"reaction": "1/2 F₂(g) → F(surface)", "mean_from_the_starting_surface": {"r²SCAN+rVV10": -2.55, "RPBE": -1.96, "rev-vdW-DF2": -2.26}, "methods_on_its_sign": "they agree", "mean_from_16_to_24_in_the_cell": {"r²SCAN+rVV10": -2.07, "RPBE": -1.73, "rev-vdW-DF2": -1.81}}, {"reaction": "F(g) → F(surface)", "mean_from_the_starting_surface": {"r²SCAN+rVV10": -3.41, "RPBE": -2.94, "rev-vdW-DF2": -3.44}, "methods_on_its_sign": "they agree"}, {"reaction": "HF(g) → F(surface) + 1/2 H₂(g)", "mean_from_the_starting_surface": {"r²SCAN+rVV10": 0.26, "RPBE": 0.74, "rev-vdW-DF2": 0.45}, "methods_on_its_sign": "they agree"}], "taking_off_an_atom": {"about": "The energy to take one atom of the surface into the gas, alone or with ligands from within 5 Å. PET-MAD-S ranked up to 12 unlike atoms that have enough within that reach, mostly with only their own and the nearest others, and DFT relaxed what the easiest of those left behind. That had no further search, so each value is an upper bound on its reaction's energy in this cell. A lone atom was taken from a modified site. Bonds and moves are net changes, since a like atom can drop into the hole. Only these products were tried.", "from_this_surface": [{"leaves_as": "RhF(g)", "its_unpaired_electrons_in_r²SCAN+rVV10": 2, "energy_eV": {"r²SCAN+rVV10": 5.55, "RPBE": 3.68, "rev-vdW-DF2": 5.44}, "methods_on_the_sign": "they agree", "bonds_cut": {"Rh–Rh": 8, "Rh–F": 2}, "net_bonds_gained_by_the_rest": {"Rh–F": 2}, "its_ligands": "It had 1 of its 1 ligand already.", "atoms_tried": 4, "largest_move_of_the_rest_Å": 1.23, "doubts": ["Some of these results are doubtful; see the notes after them."], "notes_on_the_results": {"doubts": ["It's magnetic in r²SCAN+rVV10 (6.7 μB over all atoms) but hardly or not at all in RPBE, so that may be r²SCAN's known excess of magnetism.", "In r²SCAN+rVV10 the program warned of: unconfirmed state.", "In RPBE the program warned of: unconfirmed state.", "In rev-vdW-DF2 the program warned of: unconfirmed state."]}}, {"leaves_as": "RhF₃(g)", "its_unpaired_electrons_in_r²SCAN+rVV10": 2, "energy_eV": {"r²SCAN+rVV10": 4.29, "RPBE": 1.99, "rev-vdW-DF2": 3.73}, "methods_on_the_sign": "they agree", "bonds_cut": {"Rh–F": 5}, "its_ligands": "It had 3 of its 3 ligands already.", "atoms_tried": 4, "largest_move_of_the_rest_Å": 0.5, "doubts": ["Some of these results are doubtful; see the notes after them."], "notes_on_the_results": {"doubts": ["It's magnetic in r²SCAN+rVV10 (8.0 μB over all atoms) but hardly or not at all in RPBE, so that may be r²SCAN's known excess of magnetism."]}}], "from_the_starting_surface": [{"leaves_as": "Rh(g)", "its_unpaired_electrons_in_r²SCAN+rVV10": 3, "energy_eV": {"r²SCAN+rVV10": 6.48, "RPBE": 5.55, "rev-vdW-DF2": 6.83}, "methods_on_the_sign": "they agree", "bonds_cut": {"Rh–Rh": 8}, "atoms_tried": 1, "largest_move_of_the_rest_Å": 0.04, "doubts": ["Some of these results are doubtful; see the notes after them."], "notes_on_the_results": {"doubts": ["In r²SCAN+rVV10 the program warned of: unconfirmed nonmagnetic state."]}}]}, "the_modified_layer": {"about": "All in r²SCAN+rVV10, as means over each group. For the surface's own atoms, two numbers are the values before and after the modification. Bonds are judged by distance. A back bond joins two of the starting surface's atoms, other than H and terminal groups, and counts as broken once it's 25% longer or another atom has gone into it. ICOHP (more negative for a stronger covalent bond, and not a bond energy) and the bond order ICOBI come from our DFT code's own, still provisional projection, and compare only between bonds of the same elements. Bader's charges are left out where their basins are in doubt. Löwdin's depend on the projection, and show only trends.", "added_atoms": [{"atoms": "8 F, bonded to 2 Rh", "height_over_those_Å": 1.15, "Bader_charge_e": -0.55, "Löwdin_charge_e": -0.45, "F–Rh": {"length_Å": 2.02, "range_Å": [1.98, 2.06], "ICOHP_eV": -2.52, "ICOBI": 0.31}}, {"atoms": "8 F, bonded to 3 Rh, with at least one of those over 0.6 Å above it", "height_over_those_Å": 0.58, "Bader_charge_e": -0.63, "Löwdin_charge_e": -0.51, "F–Rh": {"length_Å": 2.162, "range_Å": [1.99, 2.43], "ICOHP_eV": -1.66, "ICOBI": 0.18}}, {"atoms": "4 F, bonded to 2 Rh, with at least one of those over 0.6 Å above it", "height_over_those_Å": 0.19, "Bader_charge_e": -0.61, "Löwdin_charge_e": -0.5, "F–Rh": {"length_Å": 2.053, "range_Å": [2.0, 2.11], "ICOHP_eV": -2.35, "ICOBI": 0.29}}, {"atoms": "4 F, bonded to 1 Rh", "height_over_those_Å": 1.45, "Bader_charge_e": -0.47, "Löwdin_charge_e": -0.4, "F–Rh": {"length_Å": 1.844, "ICOHP_eV": -4.44, "ICOBI": 0.67}}], "lowest_and_highest_added_atom_over_the_starting_top_Å": [0.99, 4.05], "mean_distance_to_the_nearest_like_added_atom_Å": {"F": 2.64}, "the_surface's_atoms": [{"atoms": "8 Rh, bonded to 2 F of the added atoms", "rise_Å": 0.03, "Bader_charge_e": [-0.04, 0.48], "change_of_Löwdin_charge_e": 0.44, "size_of_the_Hirshfeld_moment_μB": [0, 0.06], "back_bonds_an_atom": {"before": 8.0, "kept": 7.5, "broken": 0.5}, "kept_back_bonds": {"to": "Rh", "length_Å": [2.648, 2.686], "ICOHP_eV": [-1.32, -1.19], "ICOBI": [0.266, 0.26]}}, {"atoms": "4 Rh, bonded to 3 F of the added atoms", "rise_Å": -0.15, "Bader_charge_e": [-0.04, 0.58], "change_of_Löwdin_charge_e": 0.5, "size_of_the_Hirshfeld_moment_μB": [0, 0.09], "back_bonds_an_atom": {"before": 8.0, "kept": 6.0, "broken": 2.0}, "kept_back_bonds": {"to": "Rh", "length_Å": [2.641, 2.695], "ICOHP_eV": [-1.3, -1.39], "ICOBI": [0.262, 0.31]}}, {"atoms": "4 lifted Rh, bonded to 6 F of the added atoms", "rise_Å": 2.6, "Bader_charge_e": [-0.04, 1.79], "change_of_Löwdin_charge_e": 1.44, "size_of_the_Hirshfeld_moment_μB": [0, 0.19], "back_bonds_an_atom": {"before": 8.0, "kept": 1.0, "broken": 7.0}, "kept_back_bonds": {"to": "Rh", "length_Å": [2.679, 3.301], "ICOHP_eV": [-1.44, -0.04], "ICOBI": [0.283, 0.016]}}], "broken_back_bonds_in_the_cell": 28, "the_cell's_net_and_summed_absolute_moments_μB": {"after": [2.03, 7.7], "note": "4.9 of that last sum lies on the held atoms at the slab's back, and not in the modified layer."}}, "levels_eV": {"work_function_before_and_after": {"r²SCAN+rVV10": [5.2, 8.58], "RPBE": [4.92, 8.06], "rev-vdW-DF2": [5.38, 8.41]}, "its_change": {"r²SCAN+rVV10": 3.38, "RPBE": 3.14, "rev-vdW-DF2": 3.03}}, "other_structures": {"others_that_r²SCAN+rVV10_relaxed_to_within_0.01_to_0.2_eV_a_cell": 1}, "structure": {"about": "Relaxed in r²SCAN+rVV10, in Cartesian Å, and without its 32 deepest atoms.", "cell": [[10.714, 0.0, 0.0], [0.0, 10.714, 0.0], [0.0, 0.0, 27.0]], "added": ["F 10.37 8.61 13.56", "F 5.70 0.57 13.56", "F 10.37 3.25 13.56", "F 5.70 5.93 13.56", "F 7.97 7.22 12.98", "F 7.97 1.86 12.98", "F 8.10 9.90 12.98", "F 8.10 4.54 12.98", "F 10.33 1.69 11.27", "F 10.33 7.05 11.27", "F 5.75 9.73 11.27", "F 5.75 4.37 11.27", "F 5.65 6.99 11.03", "F 5.65 1.63 11.03", "F 10.42 4.31 11.03", "F 10.42 9.67 11.03", "F 2.68 9.33 10.98", "F 2.67 6.65 10.98", "F 2.67 1.29 10.98", "F 2.68 3.97 10.98", "F 8.06 2.77 10.50", "F 8.06 8.13 10.50", "F 8.01 5.45 10.50", "F 8.01 0.09 10.50"], "others": ["Rh 9.24 8.48 12.11", "Rh 6.84 5.80 12.11", "Rh 6.84 0.44 12.11", "Rh 9.24 3.12 12.11", "Rh 1.19 9.38 9.56", "Rh 4.16 6.70 9.56", "Rh 1.19 4.02 9.56", "Rh 4.16 1.35 9.56", "Rh 4.09 4.02 9.53", "Rh 1.27 6.70 9.53", "Rh 4.09 9.37 9.53", "Rh 1.27 1.34 9.53", "Rh 6.79 9.34 9.36", "Rh 9.28 6.66 9.36", "Rh 6.79 3.98 9.36", "Rh 9.28 1.31 9.36", "Rh 5.38 5.37 7.73", "Rh 5.38 0.01 7.73", "Rh 10.69 8.05 7.73", "Rh 10.69 2.69 7.73", "Rh 5.38 8.01 7.73", "Rh 10.69 5.33 7.73", "Rh 5.38 2.65 7.73", "Rh 10.69 10.69 7.73", "Rh 2.69 2.70 7.72", "Rh 2.67 5.38 7.72", "Rh 2.69 8.06 7.72", "Rh 2.67 0.03 7.72", "Rh 8.04 5.36 7.60", "Rh 8.04 8.04 7.60", "Rh 8.04 10.71 7.60", "Rh 8.04 2.68 7.60", "Rh 4.01 4.02 5.80", "Rh 1.35 6.70 5.80", "Rh 4.01 9.38 5.80", "Rh 1.35 1.35 5.80", "Rh 4.01 6.70 5.77", "Rh 1.35 4.02 5.77", "Rh 4.01 1.35 5.77", "Rh 1.35 9.38 5.77", "Rh 6.69 4.01 5.76", "Rh 9.39 6.69 5.76", "Rh 6.69 9.37 5.76", "Rh 9.39 1.34 5.76", "Rh 6.68 6.69 5.75", "Rh 9.40 4.02 5.75", "Rh 6.68 1.34 5.75", "Rh 9.40 9.37 5.75"]}, "notes_on_the_results": {"doubts": ["It's magnetic in r²SCAN+rVV10 (7.7 μB over all atoms) but hardly or not at all in RPBE, so that may be r²SCAN's known excess of magnetism.", "In r²SCAN+rVV10 the program warned of: unconfirmed state.", "In RPBE the program warned of: unconfirmed state.", "In rev-vdW-DF2 the program warned of: unconfirmed state.", "Of the starting surface: In r²SCAN+rVV10 the program warned of: unconfirmed nonmagnetic state."]}, "run_times": ["r²SCAN+rVV10 relaxation of the starting surface in our DFT code, with other functionals' single points (80 atoms): 3,024 s on 16 vCPUs (AMD EPYC).", "r²SCAN+rVV10 relaxations of a gas in our DFT code, with other functionals' single points, 7 runs (1 to 4 atoms): 29 to 2,382 s each on 8 vCPUs (AMD EPYC).", "relaxations with the treatment undone, on the learned potential PET-MAD-S (1.6): 33 s on 32 vCPUs (AMD EPYC 9755).", "r²SCAN+rVV10 relaxations of the surfaces that products leave behind, in our DFT code, with other functionals' single points, 3 runs (79 to 102 atoms): 1,570 to 18,422 s each on 32 vCPUs (AMD EPYC, AMD EPYC 9755, Intel Xeon 6975P-C).", "basin hopping on the learned potentials PET-MAD-XS and PET-MAD-S (1.6), 2 runs (104 atoms): 2,874 to 2,920 s each on 16 vCPUs (AMD EPYC).", "random changes to structures, with no calculation: 8 s on 4 vCPUs (AMD EPYC).", "relaxations with a learned potential, and not DFT, 3 runs (104 atoms): 2 to 37 s each on one shared H100.", "r²SCAN+rVV10 relaxations of a coverage's candidates in our DFT code, with other functionals' single points, 2 runs (104 atoms): 14,257 to 22,807 s each on 32 vCPUs (AMD EPYC, Intel Xeon)."]}